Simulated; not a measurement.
{"step": "Co(CH3C(O)CHC(CH2)O)(acac)2* → Co(acac)2* + CH3C(O)CHC(CH2)O*", "abbreviations": {"acac": "acetylacetonate, C5H7O2"}, "face": "CoSi(100)", "about": "Part of a network of reactions for the thermal atomic layer deposition of CoSi on itself. The slab was cut from the crystal at rev-vdW-DF2's lattice (a = 4.419 Å), and is 7.5 Å thick, with its lowest 50% of atoms held and Co and Si outermost. In rev-vdW-DF2 it had the lowest surface energy, by only 1 to 3%, of 29 endings of 6 low-index faces that aren't polar, each in its smallest cell, at chemical potentials midway between those of the film's equilibria with its two neighbouring solids. In rev-vdW-DF2's tests of this slab with Cl, CO and an adatom, a finer k-mesh than the energies' moved an energy of adsorption by up to 0.008 eV (0.5%), a wider cell (where the site was the same) by 0.005 eV (0.3%), and more held layers by 0.01 eV (0.7%), where the percentages are of those energies' mean size. The clean slab has no moment in rev-vdW-DF2, but r²SCAN+rVV10 has a magnetic state that is 20 meV an atom lower, which isn't used.", "method": "Plane-wave PAW DFT in our DFT code. rev-vdW-DF2 made the structures and vibrations, from starts that learned potentials proposed, and r²SCAN+rVV10, optB88-vdW and RPBE are single points on those structures. optB88-vdW is close kin to rev-vdW-DF2, so their agreement shows little, and RPBE has no dispersion, so it binds large fragments too weakly. A star marks what is adsorbed. Each fragment is alone in its cell on a clean face, where a film that grows is crowded and rough. Energies are electronic, with no zero-point energy unless they say so. The slab is Co64Si64, with its lowest 64 atoms held, in a cell of 1.56 nm² by 25 Å, with a dipole correction. Its k-mesh is 2×2 shifted for structures and 2×2 shifted for energies, which are extrapolated from a Gaussian smearing of 0.2 eV. Each energy had a search for lower electronic states. rev-vdW-DF2's also tested for a magnet, and the other methods have spin only where it found one. Wavenumbers are with the slab held still, so by the reduced mass the stretch of a bond to one of its atoms is too low, by up to about half where that atom is much the lighter. Reactants and products are each at their lowest found, and apart, from runs that aren't among those timed here. For a metal complex that any cycle doses, a whole silane, H2, O2, O3 and N2O, that is only among the forms in which it lands from the gas. Atoms count as bonded within 1.22 times the sum of their covalent radii plus 0.1 Å, and hollows of different stacking aren't told apart.", "search": "The learned potential PET-MAD began 32 scans, and refined the lowest, which it also tried at 24 other places. Another learned potential climbed from 32 copies of the lowest tops. A second search began from a low pose of Co(CH3C(O)CHC(CH2)O)(acac)2* that DFT had relaxed. DFT tried 3 of the lowest paths, and a lower one may exist. Moves between sites and conformers are taken to be faster than the step. One calculator jumped between all these structures, which is the likely cause of any warning on its trajectory's energy.", "known_errors": ["Against 15 barriers of small molecules on Ru, Rh, Ir and NiAl, derived from measurements (three are those of functionals that match molecular beams, one of them RPBE), the mean absolute error was 0.41 eV (46% of the mean size) in rev-vdW-DF2, 0.50 (55%) in r²SCAN+rVV10, 0.35 (39%) in optB88-vdW and 0.16 (18%) in RPBE. On average rev-vdW-DF2 put the 7 from the gas 0.56 eV (77%) too low, the 5 splittings on the surface 0.29 eV (31%) too low and the 3 recombinations 0.28 eV (22%) too high. In rev-vdW-DF2, 29 differences between them of over 0.2 eV (0.87 on average) were 58% off, and 86% had the right sign. So rev-vdW-DF2 missed our pass mark (0.2 eV and 25%, with differences under 50% off and 85% right in sign). RPBE met it. Trends between faces are barely tested. No measured case had a halogen, a precursor or a large ligand, or was on Mo or a silicide.", "In all 26 whole reactions that were checked against tabulated enthalpies (of metal halides, carbonyls and RuO₄), all four methods put the way from the gaseous precursor to the film too far uphill, by a mean 1.6 to 1.9 eV a molecule (47% to 57% of the mean size). Their spread doesn't show this error, and how it's shared among the steps is unknown.", "A random 162 steps were searched again on PET-MAD alone, about three times as hard and from another seed. In rev-vdW-DF2 its top was over 0.1 eV lower (about 14% of a typical barrier) in 24, and that much higher in 11. Only 10 of the lower ones were converged saddles that lead to the products, and those were at most 0.5 eV lower.", "As a test of the program alone, VASP made r²SCAN+rVV10 single points on the same structures for 1099 steps of smaller fragments without spin. Its barriers differed from our DFT code's by a mean 0.004 eV (0.6% of their mean size), and by at most 0.03."], "outcome": "The top is a saddle that was converged on DFT's forces, with a negative curvature along its mode. DFT relaxations from its two sides gave the structures before and after it. Those could stop at 0.05 eV/Å, so either may be a shelf and no true minimum.", "top_above_the_reactants_eV": {"rev-vdW-DF2": 0.86, "optB88-vdW": 0.83, "RPBE": 0.32}, "reaction_energy_eV": {"rev-vdW-DF2": -0.4, "r²SCAN+rVV10": -0.37, "optB88-vdW": -0.38, "RPBE": -0.89, "range": "0.52 eV, 102% of their mean size (0.03 eV without RPBE)", "signs": "agree"}, "rates": {"about": "By transition-state theory, at kT/h over the highest in free energy of the top and the two sides, with no tunnelling, diffusion or count of equivalent paths. Where two fragments meet, a constant is per site, and is to be multiplied by both coverages. The adsorbate's atoms vibrate harmonically on a rigid slab, with imaginary modes and those under 50 cm⁻¹ raised to that, which understates the entropy of what is loosely bound.", "°C": [200, 300, 400], "forward": {"rev-vdW-DF2_zero_point_change_to_the_top_eV": -0.11, "rev-vdW-DF2_prefactor_over_the_top_at_300_°C_per_s": "7.3e+13", "log10_rate_constant_per_s": {"rev-vdW-DF2": [5.8, 7.3, 8.3], "r²SCAN+rVV10": [3.5, 5.4, 6.8], "optB88-vdW": [6.1, 7.5, 8.5], "RPBE": [11.5, 12.0, 12.4], "range": [8.0, 6.6, 5.6], "range_without_RPBE": [2.6, 2.1, 1.7]}}, "backward": {"rev-vdW-DF2_zero_point_change_to_the_top_eV": -0.1, "rev-vdW-DF2_prefactor_over_the_top_at_300_°C_per_s": "7.1e+12", "log10_rate_constant_per_s": {"rev-vdW-DF2": [0.5, 2.7, 4.3], "r²SCAN+rVV10": [-1.5, 1.1, 2.9], "optB88-vdW": [0.9, 3.1, 4.6], "RPBE": [1.0, 3.1, 4.6], "range": [2.5, 2.0, 1.7], "range_without_RPBE": [2.4, 2.0, 1.7]}}}, "in_rev-vdW-DF2": {"apart": {"Co(CH3C(O)CHC(CH2)O)(acac)2*": "Co to 1 Co and 1 Si; C to 1 Co (×4); O to 1 Si (×2); O to 1 Co", "Co(acac)2*": "Co to 1 Co and 1 Si; O to 1 Co; C to 1 Co", "CH3C(O)CHC(CH2)O*": "C to 1 Co (×2); O to 1 Si (×2)"}, "along_the_path": {"before": {"eV_against_the_top_on_the_structures_mesh": -0.33, "parting_Co1–O14_Å": 2.02, "bonded": "Co to 1 Co and 1 Si; C to 1 Co (×3); O to 1 Si (×2); O to 1 Co; H to 1 Co"}, "top": {"eV_against_the_top_on_the_structures_mesh": 0.0, "parting_Co1–O14_Å": 2.81, "bonded": "Co to 1 Co and 2 Si; C to 1 Co (×3); O to 1 Si (×2); O to 1 Co"}, "after": {"eV_against_the_top_on_the_structures_mesh": -0.11, "parting_Co1–O14_Å": 3.37, "bonded": "Co to 1 Co and 2 Si; C to 1 Co (×3); O to 1 Si (×2); O to 1 Co"}}, "at_the_top": {"bonds_to_the_slab_Å": {"Co1–Si(s)": [2.18, 2.71], "Co1–Co(s)": [2.63], "C2–Co(s)": [2.08], "O6–Si(s)": [1.73], "O14–Co(s)": [1.94], "C21–Co(s)": [2.19], "O34–Si(s)": [1.8], "C35–Co(s)": [2.1]}, "own_bonds_Å": {"C2–C5": 1.43, "C5–O6": 1.37, "C5–C7": 1.4, "C7–C9": 1.41, "C9–C10": 1.51, "C9–O14": 1.28, "C15–C19": 1.51, "Co1–O20": 2.02, "C19–O20": 1.26, "C19–C21": 1.45, "C21–C23": 1.45, "C23–C24": 1.51, "Co1–O28": 2.03, "C23–O28": 1.26, "C29–C33": 1.49, "C33–O34": 1.31, "C33–C35": 1.41, "C35–C37": 1.45, "C37–C38": 1.5, "Co1–O42": 1.99, "C37–O42": 1.26}, "bader_charge_e": -1.98, "bader_charges_e": {"Co1": 0.64, "C2": -0.15, "C5": 0.52, "O6": -1.32, "C7": -0.04, "C9": 0.77, "C10": 0.01, "O14": -1.12, "C15": -0.0, "C19": 0.81, "O20": -1.12, "C21": -0.16, "C23": 0.84, "C24": 0.0, "O28": -1.1, "C29": 0.04, "C33": 0.68, "O34": -1.3, "C35": -0.2, "C37": 0.83, "C38": -0.0, "O42": -1.12}, "work_function_eV": {"clean": 4.79, "with_it": 3.88}, "d_band_centre_of_the_bonded_atoms_when_clean_eV": -1.05, "moment_of_the_cell_μB": 1.98, "largest_move_of_a_slab_atom_Å": 0.2, "wavenumbers_cm-1": "37i 60 68 70 85 87 93 99 106 115 120 122 126 131 133 143 147 154 158 178 180 188 193 198 212 215 232 241 247 259 285 290 294 345 386 395 398 419 431 454 476 508 515 524 541 542 565 582 603 604 626 652 662 698 718 761 815 840 885 898 915 917 929 943 968 975 982 989 991 992 998 998 1003 1010 1028 1076 1151 1158 1216 1256 1264 1301 1313 1327 1330 1333 1335 1344 1368 1388 1394 1398 1400 1403 1405 1411 1419 1419 1422 1425 1451 1465 1480 1497 1509 1542 2574 2888 2919 2933 2936 2939 2982 2983 2983 2997 3001 3011 3019 3032 3032 3033 3037 3059 3066 3083", "structure_Å": "Co1 0.00 0.00 1.77; C2 5.07 -3.16 2.11; H3 6.08 -3.03 2.52; H4 4.61 -4.12 2.37; C5 4.20 -2.04 2.23; O6 2.90 -2.22 1.83; C7 4.56 -0.77 2.70; H8 5.50 -0.69 3.24; C9 3.78 0.40 2.57; C10 4.18 1.63 3.35; H11 3.30 1.98 3.92; H12 5.02 1.44 4.03; H13 4.44 2.43 2.64; O14 2.75 0.56 1.82; C15 -3.63 2.04 2.89; H16 -3.67 2.01 3.99; H17 -4.30 1.25 2.50; H18 -4.00 3.02 2.55; C19 -2.21 1.78 2.45; O20 -1.84 0.58 2.36; C21 -1.33 2.92 2.24; H22 -1.77 3.88 2.51; C23 0.03 2.75 2.72; C24 0.76 3.96 3.24; H25 0.38 4.88 2.77; H26 0.60 4.04 4.33; H27 1.84 3.87 3.05; O28 0.61 1.64 2.79; C29 -2.85 -1.72 4.01; H30 -3.42 -2.48 4.58; H31 -1.90 -1.54 4.52; H32 -3.44 -0.80 4.00; C33 -2.65 -2.22 2.62; O34 -3.70 -2.14 1.83; C35 -1.48 -2.86 2.17; H36 -1.70 -3.89 1.73; C37 -0.20 -2.70 2.83; C38 0.61 -3.87 3.29; H39 0.10 -4.83 3.12; H40 0.81 -3.75 4.36; H41 1.59 -3.87 2.77; O42 0.25 -1.53 3.02; Si(s) 0.35 -1.47 -0.48; Si(s) -0.19 1.18 -0.05; Co(s) 2.02 0.08 0.10; Co(s) 5.16 -3.14 0.03; Si(s) 2.95 -2.13 0.10; Co(s) -1.24 3.20 0.08; Si(s) -3.35 -2.07 0.07; Co(s) -1.18 -3.13 0.11"}}, "notes": ["Whatever has over nine atoms other than H is in a wider cell than the rest. Each energy is taken against its own cell's clean slab."], "doubts": ["Some of these results are doubtful; see the notes after them."], "notes_on_the_results": {"doubts": ["The top has a moment, but r²SCAN+rVV10 would make the whole slab a magnet. So that method ran without spin, and its energy includes rev-vdW-DF2's change with spin, of -0.34 eV."]}, "run_times": ["a search for a fragment's poses with the learned potential PET-MAD (170 atoms): 2,264 s on 16 vCPUs (AMD EPYC).", "a search for a step's saddles with the learned potential PET-MAD, 2 runs (170 atoms): 3,249 to 3,731 s each on 16 vCPUs (AMD EPYC, Intel Xeon).", "rev-vdW-DF2 search for a saddle and its ends in our DFT code, with the learned potential PET-MAD choosing the steps, 3 runs (170 atoms): 3,021 to 25,200 s each on 16 vCPUs (AMD EPYC, Intel Xeon).", "rev-vdW-DF2 relaxation of a slab in our DFT code (128 atoms): 64 s on 16 vCPUs (AMD EPYC).", "rev-vdW-DF2 single point on a slab in our DFT code, with a search for lower electronic states, 4 runs (128 to 170 atoms): 55 to 1,913 s each on 16 vCPUs (AMD EPYC).", "r²SCAN+rVV10 single point on a slab in our DFT code, with a search for lower electronic states, 2 runs (128 to 170 atoms): 196 to 341 s each on 16 vCPUs (AMD EPYC).", "optB88-vdW single point on a slab in our DFT code, with a search for lower electronic states, 2 runs (128 to 170 atoms): 63 to 866 s each on 16 vCPUs (AMD EPYC).", "RPBE single point on a slab in our DFT code, with a search for lower electronic states, 2 runs (128 to 170 atoms): 44 to 522 s each on 16 vCPUs (AMD EPYC).", "searches for saddles and their ends with a learned potential, and not DFT (170 atoms): 58 s on one shared H100.", "rev-vdW-DF2 relaxation of a held top in our DFT code, with the learned potential PET-MAD choosing the steps (170 atoms): 550 s on 16 vCPUs (Intel Xeon).", "rev-vdW-DF2 force constants of an adsorbate by finite differences in our DFT code, 7 runs (170 atoms): 2,387 to 3,666 s each on 16 vCPUs (AMD EPYC)."]}